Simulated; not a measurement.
{"formula": "Hf3Co8Ni", "space_group": "R3m", "property": "orbital make-up of the electronic states", "method": {"name": "r²SCAN, with Löwdin's projections of the states", "program": "our DFT code", "known_error": "In our tests on 61 crystals, our DFT code and VASP agreed within 0.05 eV on a centre and 1 point on a share nine times in ten, but another choice of orbitals often changes a share by 10 to 60% of itself, and typically moves a centre by 0.1 eV, or by 0.3 for an early metal's d and 0.7 for a metal's p."}, "notes": ["Our DFT code projects the states on free atoms' orbitals, made orthogonal by Löwdin's method, and our own script averages over energy, so counts and shares are approximate.", "A shell's centre is the mean energy of the middle 80% of its filled states, over all its element's atoms, and its marks are the means around their 10% and 90% points. Its count includes its share of the bonds, so a formally empty shell has one too.", "Energies are from the Fermi level, and states are counted down to −12 eV, or −17 for Hf 5d. A shell may have gaps between its marks, so its centre is a mean and needn't be a level. Weight in a distant band can pull a mark far out, and the centre too.", "Densities of states are of both spins, and are converged to about 5%, except beside narrow peaks and in dips. Those at the Fermi level are averaged over about 0.1 eV, so beside a steep edge they take in its tail.", "The rest of the states lies in shells that aren't named, such as most elements' outer s, or in no orbital, as between the atoms. Most metals' empty p shells aren't projected on, so their neighbours' counts and shares take in part of that weight.", "These states are calculated without spin–orbit coupling, which would split Hf 5d.", "The remaining notes are on the crystal's structure and ground state.", "r²SCAN puts the magnetic metals Cr, Fe and Co too low in energy beside many of their compounds, so one that has been made can seem unstable, most of all where that element is among its competing phases.", "r²SCAN can give a metal moments that are too large, or that the real one lacks, and can choose the wrong order."], "structure": {"cell": {"a": 4.813, "c": 23.417}, "sites": [["Hf", "3a", 0, 0, 0], ["Hf", "3a", 0, 0, 0.1301], ["Hf", "3a", 0, 0, 0.5165], ["Co", "3a", 0, 0, 0.3196], ["Co", "3a", 0, 0, 0.8185], ["Co", "9b", 0.1672, 0.8328, 0.4012], ["Co", "9b", 0.1694, 0.8306, 0.903], ["Ni", "3a", 0, 0, 0.6352]], "relaxed_in": "r²SCAN", "starting_structure": "a calculated one from the Alexandria database"}, "values": {"filled_shells": {"Hf 5d": {"electrons_per_atom": 3.2, "centre_eV": -2.86, "lower_mark_eV": -5.1, "upper_mark_eV": -0.7}, "Co 3d": {"electrons_per_atom": 7.8, "centre_eV": -2.69, "lower_mark_eV": -4.5, "upper_mark_eV": -0.9}, "Ni 3d": {"electrons_per_atom": 8.8, "centre_eV": -1.79, "lower_mark_eV": -3.3, "upper_mark_eV": -0.7}}, "states_at_the_fermi_level_per_eV_per_atom": 0.8, "mean_states_per_eV_per_atom_in_ranges_from_the_fermi_level": {"−1.5 to 0 eV": 0.95, "−0.3 to 0 eV": 0.91, "0 to 0.3 eV": 1.02, "0 to 1.5 eV": 1.0}, "shares_at_the_fermi_level_percent": {"Co 3d": 65, "Hf 5d": 16, "Ni 3d": 8, "the rest": 10}, "states_at_the_fermi_level_per_eV_per_atom_of_its_element": {"Hf 5d": 0.52, "Co 3d": 0.79, "Ni 3d": 0.82}}, "ground_state": {"method": "r²SCAN", "program": "our DFT code", "energy_above_hull_meV_per_atom": 57, "magnetic_order": "ferromagnetic"}, "notes_on_the_results": {"notes": ["Within 1.5 eV of the Fermi level the density of states, per eV and atom and averaged over about 0.1 eV, is highest (1.48) at the lower end of that range. Within 1.5 eV of the Fermi level it is lowest (0.74) at −0.70 eV."]}, "run_times": {"this_property": ["Our DFT code, r²SCAN single point with density of states (12 atoms, 9×9×9 k-mesh, 16×16×16 k-mesh for the density of states, spin-polarised): 6.8 min on 16 vCPUs (Intel Xeon)."]}}